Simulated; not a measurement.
{"formula": "HoP3O9", "space_group": "Cc", "property": "refractive index and optical absorption", "method": {"name": "r²SCAN by independent particles, moved to HSE06's gap, without excitons, local fields, phonons or spin–orbit coupling", "program": "our DFT code", "known_error": "We have no test with 4f electrons held in the core, and in our tests on 54 other crystals with direct gaps over 1.2 eV, it missed the refractive index measured below the gap by 3% on average."}, "notes": ["The 4f electrons of Ho are held in the core, so every transition from or to them is missing, and the real crystal can absorb light below these onsets.", "The onsets share the error of HSE06's gap. In our tests on 19 crystals other than halides to which it gave over 6 eV, HSE06 missed the measured gap, mostly an edge of absorption, by 0.65 eV on average, and was usually too narrow.", "The remaining notes are on the crystal's structure and ground state.", "Ho is calculated as trivalent, with its 4f electrons held in the core, so their moment and levels are left out. Its PAW file is pslibrary's, regenerated with an added f projector that was set by agreement with VASP.", "The gap in r²SCAN is usually too narrow, but the 4f levels that are left out, above all Pr's and Tb's, can really lie inside a wide gap, and make the real one narrower still."], "structure": {"cell": {"a": 14.166, "b": 6.722, "c": 10.048, "beta": 127.6}, "sites": [["Ho", "4a", 0, 0.2332, 0], ["P", "4a", 0.1513, 0.4119, 0.8345], ["P", "4a", 0.2574, 0.0808, 0.7736], ["P", "4a", 0.3478, 0.3949, 0.6632], ["O", "4a", 0.0665, 0.3193, 0.8571], ["O", "4a", 0.1023, 0.4887, 0.1719], ["O", "4a", 0.136, 0.0112, 0.631], ["O", "4a", 0.2289, 0.4283, 0.4782], ["O", "4a", 0.2498, 0.2518, 0.8772], ["O", "4a", 0.3187, 0.1845, 0.7014], ["O", "4a", 0.344, 0.0683, 0.3974], ["O", "4a", 0.3612, 0.4526, 0.2813], ["O", "4a", 0.4499, 0.3696, 0.6586]], "relaxed_in": "r²SCAN", "starting_structure": "a guess, made by putting other elements into another crystal's structure, and relaxing or resizing it with learned potentials"}, "values": {"refractive_index_at_long_wavelengths": 1.55, "electronic_permittivity": 2.41, "refractive_index_at_589_nm": 1.56, "refractive_index_at_589_nm_by_polarisation": {"along b": 1.56, "nearly perpendicular to the ab plane": 1.56, "at 6° from a": 1.57}, "birefringence_at_long_wavelengths": 0.014, "birefringence_at_589_nm": 0.015, "abbe_number": 78, "onset_of_direct_absorption_at_1_per_μm_eV": 8.65, "onset_above_band_gap_eV": 1.01, "onset_of_direct_absorption_at_10_per_μm_eV": 8.94, "direct_absorption_at_589_nm_per_μm": 0, "efficiency_of_an_ideal_solar_cell_0.5_μm_thick_by_direct_absorption_percent": 0.0}, "ground_state": {"method": "r²SCAN", "program": "our DFT code", "energy_above_hull_meV_per_atom": 0, "magnetic_order_without_4f_moments": "none"}, "notes_on_the_results": {"notes": ["Every transition is moved up by 1.18 eV, which makes the least direct gap 7.69 eV, as in HSE06. The band gap in HSE06 is 7.64 eV, and without phonons nothing is absorbed between the two.", "The transition across r²SCAN's least direct gap, at Γ, is weak: its Kane energy 2|p|²/m is 0.09 eV, as a mean over polarisations. The first transition at that point whose mean Kane energy is 1 eV or more lies 1.43 eV higher.", "Direct absorption that is under 1 per μm, but can still matter in a thick piece, begins at the least direct gap of 7.69 eV.", "Some polarisation reaches 1 per μm at 8.53 eV, and at 8.71 eV all of them do, a spread of 0.18 eV. The first polarisation lies at 13° from c and the last along b, 90° apart.", "Up to 15 eV, the mean ε₂, smoothed by 0.1 eV, has peaks of 2.1 at 9.4 eV and 3.1 at 11.3 eV."]}, "run_times": {"this_property": ["Our DFT code, HSE06 single point with band energies (26 atoms, 18 k-points, bands at 6 k-points): 3.3 min on 16 vCPUs (Intel Xeon).", "Our DFT code, r²SCAN single point with independent-particle optics (26 atoms, 45 k-points, 182 bands, k·p interpolation between the k-points): 4.1 min on 4 vCPUs (Intel Xeon).", "Our DFT code, r²SCAN single point with independent-particle optics (26 atoms, 45 k-points, 1 k-point for the optics, 70 empty bands): 1.8 min on 4 vCPUs (Intel Xeon).", "Together these used 77 vCPU-minutes."]}}